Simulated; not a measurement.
{"formula": "KSbS2", "space_group": "C2/c", "property": "electronic permittivity and Born charges", "method": {"name": "HSE06 perturbation theory, with the ions held, on the structure from r²SCAN+rVV10", "program": "dft", "known_error": "In our tests of HSE06 on 19 crystals without moments, the electronic permittivity was typically 2% from the measured one, and at worst 35% too low."}, "notes": ["The indices and the reflectance, at normal incidence, hold well below the gap and above the vibrations, and the polarisability is by Clausius and Mossotti's relation. A single permittivity is a mean over directions, and the single index and the reflectance follow from the mean electronic permittivity. The principal indices are listed lowest first, and the birefringence is their spread.", "Tensors have x along a and y in the plane of a and b, and a Born tensor is that of the atom at its site's listed position, with a row for each direction of the field.", "The structure's stability wasn't tested in HSE06.", "The values leave out spin–orbit coupling.", "The remaining notes are on the crystal's structure and ground state.", "The gap in r²SCAN+rVV10 is typically 20 to 30% too narrow, by our tests."], "values": {"electronic_permittivity": 5.13, "refractive_index": 2.27, "principal_refractive_indices": [1.981, 2.08, 2.673], "birefringence": 0.692, "reflectance_below_the_gap": 0.15, "electronic_polarisability_Å3_per_formula_unit": 15.9, "electronic_permittivity_tensor": [[4.98, 0, -1.19], [0, 3.93, 0], [-1.19, 0, 6.49]], "born_charges_e": [{"site": "K", "mean": 1.25, "tensor": [[1.2, 0, 0.16], [0, 1.25, 0], [0.2, 0, 1.32]]}, {"site": "Sb", "mean": 2.92, "tensor": [[2.72, 0, -1.5], [0, 1.25, 0], [-1.65, 0, 4.78]]}, {"site": "S", "mean": -2.09, "tensor": [[-1.96, 1.02, 0.67], [0.44, -1.25, 0.01], [0.73, -0.75, -3.05]]}]}, "structure": {"cell": {"a": 8.845, "b": 8.908, "c": 6.871, "beta": 122.15}, "sites": [["K", "4e", 0, 0.14, 0.25], ["Sb", "4e", 0, 0.5962, 0.25], ["S", "8f", 0.2037, 0.425, 0.2235]], "relaxed_in": "r²SCAN+rVV10", "starting_structure": "a calculated one from the Materials Project"}, "ground_state": {"method": "r²SCAN+rVV10", "program": "dft", "energy_above_hull_meV_per_atom": 0, "magnetic_order": "none"}, "run_times": {"this_property": ["HSE06 single point (8 atoms, 24 k-points): 12 s on 16 vCPUs (AMD EPYC).", "HSE06 DFPT permittivity and Born charges with their ground state (8 atoms, 24 k-points, 64-point k-mesh for the field's response in a reduced basis, 288-point k-mesh for the sum of the electric susceptibility, 2×2×2 k-mesh for the exact exchange in that response): 9.0 min on 32 vCPUs (AMD EPYC).", "Together these used 4.9 vCPU-hours."]}}